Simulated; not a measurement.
{"material": "AuPb₂ on Ga₂AsSb(001)", "family": "metallic compounds on III–V and II–VI semiconductors", "design": {"semiconductor": "Ga2AsSb", "face": "(001)", "contact": "AuPb2"}, "name": "AuPb₂ on Ga₂AsSb(001)", "semiconductor": "Ga2AsSb", "semiconductor_face": "(001)", "contact": "AuPb2", "contact_structure": "relaxed from COD 9009123", "contact_space_group": "I4/mcm", "spin": "none, so any magnetic order is left out", "terminating_element": null, "segregated_element": null, "method": "Periodic cells of alternating semiconductor and contact, each with two interfaces and its own orientation of the contact, which takes the strain. The learned potential PET-MAD chose each cell's endings and arrangement. Our DFT code then relaxed all but the semiconductor's middle in r²SCAN (PAW, 480 eV). A barrier joins r²SCAN's Fermi level to the bulk's HSE06 band edges through the electrostatic potential in that middle, with spin–orbit coupling in the valence edge. It and the interface energy are means of the cell's two interfaces. The interface energy is against the bulk semiconductor and the strained contact, whose strain energy is the learned potential's, at the chemical potentials given, which are in the middle of any range that is left free, and against the pure element for any added atoms. That with no reservoir has each cell at the potentials that favour it least, of those that the two crystals allow with the difference between the two mixed elements held as given. A relaxation has settled once its forces are under 0.12 eV/Å and the next step promises under 0.03 eV, or once they are under 0.35 eV/Å and two steps have gained under 0.03 eV.", "check_against_measurements": {"summary": "This method failed its comparison with measurements on such contacts. Against 47 published barriers of cleanly laid contacts on III–V crystals, nearly all pure metals and two on an antimony-covered face, it was 0.30 eV off (root mean square), and 0.19 eV too low on average. The difference between two contacts on one crystal was 0.22 eV off, which is worse than the 0.17 eV of predicting none, though the difference between two semiconductors under one metal did beat that. These compounds, the ordered alloys and interface energies are unchecked. So these values are this method's, and aren't known to be a real contact's.", "properties": {}}, "notes": ["arsenic's chemical potential is against its layers as r²SCAN relaxed them, which lie much further apart than in grey arsenic", "every interface is clean and at 0 K; the search lets the outer 3 to 4 Å of each crystal mix, which for a reactive metal can take up most or all of the contact, as that may be only 11 Å thick", "the search is short and can miss the lowest arrangement, and the barriers have no image lowering or band bending", "the k-mesh is shifted to leave out the zone's centre, so states at a band's very edge aren't sampled; a negative barrier means that the Fermi level lies in the band, and its size is rough", "VASP supplied the band edges' small steps from the k-mesh to the true extrema, and the spin–orbit shift", "the two mixed elements' chemical potentials differ as the energies of formation of GaAs and GaSb do, or as nearly as the contact allows", "Ga₂AsSb is an ordered crystal, which stands for the alloy with equal parts", "a parent compound's calculated gap is 0.2 to 0.4 eV too narrow, so this crystal's is probably narrower than the real alloy's"], "caution": "Some of these results are doubtful; see the notes after them.", "electron_barrier_eV": 0.31, "hole_barrier_eV": 0.1, "hse06_band_gap_eV": 0.41, "interface_energy_J_per_m2": 0.55, "interface_energy_with_no_reservoir_J_per_m2": 0.65, "values_are": "means over the cells", "cells_without_a_result": 0, "barrier_standard_error_eV": 0.07, "barrier_standard_error_is": "from the 0.14 eV by which such a contact's cells usually scatter", "chemical_potentials_against_the_elements_eV": {"Ga": -0.2, "As": -0.63, "Sb": -0.2, "Au": -0.12, "Pb": -0.06}, "cells": [{"contact_face": "(110)", "contact_strains_percent": [0.5, -3.8], "area_angstrom2": 87.2, "formula": "As20Au18Ga40Pb40Sb25", "electron_barrier_eV": 0.33, "hole_barrier_eV": 0.08, "interface_energy_J_per_m2": 0.56, "rough_electron_barriers_at_the_semiconductors_upper_and_lower_faces_from_the_field_in_its_middle_eV": [0.4, 0.25], "k_mesh": [6, 2, 1], "largest_force_eV_per_angstrom": 0.062, "relaxation_settled": true, "thickest_mixed_layer_angstrom": 0.0, "contact_atoms": 58, "contact_atoms_over_3.6_angstrom_from_the_semiconductors": 45, "structure_from_the_learned_potential": {"lattice_angstrom": [[4.176, 4.176, 0.0], [-12.527, 8.351, 0.0], [0.512, -1.395, 43.909]], "species": ["Au", "Au", "Au", "Au", "Au", "Au", "Pb", "Pb", "Pb", "Pb", "Pb", "Pb", "Pb", "Sb", "Sb", "Sb", "Sb", "Sb", "Ga", "Ga", "Ga", "Ga", "Ga", "As", "As", "As", "As", "As", "Ga", "Ga", "Ga", "Ga", "Ga", "Sb", "Sb", "Sb", "Sb", "Sb", "Ga", "Ga", "Ga", "Ga", "Ga", "As", "As", "As", "As", "As", "Ga", "Ga", "Ga", "Ga", "Ga", "Sb", "Sb", "Sb", "Sb", "Sb", "Ga", "Ga", "Ga", "Ga", "Ga", "As", "As", "As", "As", "As", "Ga", "Ga", "Ga", "Ga", "Ga", "Sb", "Sb", "Sb", "Sb", "Sb", "Ga", "Ga", "Ga", "Ga", "Ga", "As", "As", "As", "As", "As", "Ga", "Ga", "Ga", "Ga", "Ga", "Sb", "Sb", "Sb", "Sb", "Sb", "Pb", "Pb", "Pb", "Pb", "Pb", "Pb", "Pb", "Pb", "Pb", "Au", "Au", "Au", "Au", "Au", "Au", "Pb", "Pb", "Pb", "Pb", "Pb", "Pb", "Pb", "Pb", "Pb", "Pb", "Pb", "Pb", "Au", "Au", "Au", "Au", "Au", "Au", "Pb", "Pb", "Pb", "Pb", "Pb", "Pb", "Pb", "Pb", "Pb", "Pb", "Pb", "Pb"], "cartesian_positions_angstrom": [[-2.755, 3.449, -14.765], [-3.864, 9.018, -14.669], [-9.486, 10.481, -14.64], [-8.787, 7.639, -14.714], [2.26, 4.925, -14.566], [-3.285, 6.22, -14.471], [0.154, 2.766, -13.674], [-6.646, 9.751, -13.541], [-5.422, 3.858, -13.357], [-6.898, 6.593, -12.321], [-9.89, 8.987, -12.125], [-2.288, 4.942, -11.923], [2.313, 4.72, -11.647], [0.033, 6.342, -10.471], [-4.472, 6.3, -10.359], [0.402, 2.134, -10.355], [-7.772, 10.431, -10.239], [-8.949, 6.281, -10.12], [-4.26, 4.231, -8.742], [-0.014, 4.274, -8.762], [0.126, 0.064, -8.666], [-4.231, 8.291, -8.66], [-8.326, 8.381, -8.59], [-10.395, 8.415, -7.208], [-2.126, 8.318, -7.305], [-6.266, 8.295, -7.215], [2.118, 4.209, -7.366], [-2.116, 4.172, -7.369], [-6.26, 10.439, -5.898], [-2.095, 6.233, -5.936], [-6.268, 6.207, -5.891], [-10.437, 10.517, -5.903], [-2.084, 2.103, -5.95], [-8.351, 6.264, -4.326], [0.0, 6.264, -4.326], [-4.176, 6.264, -4.326], [-8.351, 10.439, -4.326], [0.0, 2.088, -4.326], [-8.351, 8.351, -2.748], [-4.176, 4.176, -2.748], [-4.176, 8.351, -2.748], [0.0, 0.0, -2.748], [0.0, 4.176, -2.748], [-10.439, 8.351, -1.374], [-2.088, 8.351, -1.374], [-6.264, 8.351, -1.374], [2.088, 4.176, -1.374], [-2.088, 4.176, -1.374], [-6.264, 10.439, 0.0], [-2.088, 6.264, 0.0], [-6.264, 6.264, 0.0], [-10.439, 10.439, 0.0], [-2.088, 2.088, 0.0], [-8.351, 6.264, 1.579], [0.0, 6.264, 1.579], [-4.176, 6.264, 1.579], [-8.351, 10.439, 1.579], [0.0, 2.088, 1.579], [-8.351, 8.351, 3.158], [-4.176, 4.176, 3.158], [-4.176, 8.351, 3.158], [0.0, 0.0, 3.158], [0.0, 4.176, 3.158], [-10.439, 8.351, 4.531], [-2.088, 8.351, 4.531], [-6.264, 8.351, 4.531], [2.088, 4.176, 4.531], [-2.088, 4.176, 4.531], [-6.244, 10.437, 5.915], [-2.122, 6.262, 5.907], [-6.286, 6.267, 5.915], [-10.408, 10.442, 5.907], [-2.09, 2.088, 5.902], [0.02, 2.09, 7.456], [-0.023, 6.251, 7.456], [-4.213, 6.278, 7.503], [-8.316, 10.416, 7.504], [-8.353, 6.259, 7.54], [-12.46, 8.366, 9.037], [-4.242, 4.151, 9.036], [0.001, 4.17, 9.048], [-4.202, 8.341, 9.145], [-8.325, 8.352, 9.146], [-2.155, 4.151, 10.358], [2.156, 4.189, 10.36], [-10.427, 8.412, 10.501], [-2.1, 8.282, 10.5], [-6.263, 8.346, 10.575], [-2.087, 2.082, 11.731], [-2.152, 6.149, 11.847], [2.151, 2.193, 11.851], [-6.302, 10.52, 11.921], [-6.222, 6.172, 11.924], [0.026, 5.635, 13.317], [-0.026, 2.709, 13.319], [-8.351, 6.248, 13.476], [-4.154, 5.811, 13.547], [-8.368, 10.859, 13.551], [-7.856, 8.471, 15.378], [-4.632, 8.199, 15.388], [3.142, 4.843, 15.704], [-3.101, 3.48, 15.719], [-1.897, 6.548, 16.058], [-10.595, 10.127, 16.061], [-5.67, 5.534, 17.354], [-6.803, 11.131, 17.347], [0.025, 4.168, 17.548], [-8.93, 8.984, 18.343], [-3.528, 7.691, 18.375], [-2.05, 2.078, 18.403], [-2.926, 4.897, 18.531], [2.965, 3.424, 18.522], [-8.331, 6.248, 18.646], [-6.235, 8.333, 19.521], [0.761, 1.344, 19.46], [-0.698, 6.962, 19.463], [-8.48, 10.628, 21.179], [-1.537, 3.682, 21.122], [-7.093, 5.066, 21.224], [-9.548, 7.442, 21.222], [1.608, 4.636, 21.124], [-3.981, 6.047, 21.192], [0.722, 1.383, 22.855], [-0.652, 6.948, 22.849], [-6.231, 8.352, 22.869], [2.822, 3.474, 23.789], [-2.728, 4.87, 23.791], [-8.324, 6.268, 23.835], [-9.034, 9.046, 23.985], [-2.062, 2.08, 23.952], [-3.431, 7.654, 23.98], [-6.935, 11.125, 24.95], [0.043, 4.158, 24.906], [-5.522, 5.563, 24.895], [-0.845, 0.884, 26.563], [-2.21, 6.453, 26.599], [-7.771, 7.879, 26.597], [-10.24, 10.207, 26.628], [-3.294, 3.273, 26.548], [-4.658, 8.797, 26.596], [-0.037, 4.123, 28.262], [-5.432, 5.553, 28.248], [-6.943, 11.125, 28.334]]}, "structure_relaxed_in_r2scan": {"lattice_angstrom": [[4.176, 4.176, 0.0], [-12.527, 8.351, 0.0], [0.474, -1.39, 43.854]], "species": ["Au", "Au", "Au", "Au", "Au", "Au", "Pb", "Pb", "Pb", "Pb", "Pb", "Pb", "Pb", "Sb", "Sb", "Sb", "Sb", "Sb", "Ga", "Ga", "Ga", "Ga", "Ga", "As", "As", "As", "As", "As", "Ga", "Ga", "Ga", "Ga", "Ga", "Sb", "Sb", "Sb", "Sb", "Sb", "Ga", "Ga", "Ga", "Ga", "Ga", "As", "As", "As", "As", "As", "Ga", "Ga", "Ga", "Ga", "Ga", "Sb", "Sb", "Sb", "Sb", "Sb", "Ga", "Ga", "Ga", "Ga", "Ga", "As", "As", "As", "As", "As", "Ga", "Ga", "Ga", "Ga", "Ga", "Sb", "Sb", "Sb", "Sb", "Sb", "Ga", "Ga", "Ga", "Ga", "Ga", "As", "As", "As", "As", "As", "Ga", "Ga", "Ga", "Ga", "Ga", "Sb", "Sb", "Sb", "Sb", "Sb", "Pb", "Pb", "Pb", "Pb", "Pb", "Pb", "Pb", "Pb", "Pb", "Au", "Au", "Au", "Au", "Au", "Au", "Pb", "Pb", "Pb", "Pb", "Pb", "Pb", "Pb", "Pb", "Pb", "Pb", "Pb", "Pb", "Au", "Au", "Au", "Au", "Au", "Au", "Pb", "Pb", "Pb", "Pb", "Pb", "Pb", "Pb", "Pb", "Pb", "Pb", "Pb", "Pb"], "cartesian_positions_angstrom": [[-2.758, 3.436, -14.713], [-3.854, 9.0, -14.597], [-9.412, 10.502, -14.574], [-8.779, 7.647, -14.82], [2.329, 4.946, -14.617], [-3.196, 6.206, -14.552], [0.213, 2.733, -13.561], [-6.587, 9.749, -13.528], [-5.413, 3.87, -13.318], [-6.98, 6.627, -12.34], [-9.903, 8.995, -12.155], [-2.262, 4.915, -11.893], [2.326, 4.749, -11.66], [0.025, 6.373, -10.469], [-4.488, 6.288, -10.357], [0.424, 2.143, -10.357], [-7.746, 10.428, -10.198], [-9.003, 6.26, -10.079], [-4.259, 4.245, -8.731], [-0.014, 4.284, -8.774], [0.129, 0.058, -8.651], [-4.237, 8.281, -8.642], [-8.352, 8.373, -8.566], [-10.41, 8.421, -7.177], [-2.122, 8.306, -7.297], [-6.275, 8.267, -7.207], [2.112, 4.219, -7.364], [-2.113, 4.174, -7.365], [-6.262, 10.422, -5.893], [-2.094, 6.226, -5.925], [-6.268, 6.184, -5.88], [-10.439, 10.532, -5.892], [-2.083, 2.106, -5.942], [-8.351, 6.264, -4.326], [0.0, 6.264, -4.326], [-4.176, 6.264, -4.326], [-8.351, 10.439, -4.326], [0.0, 2.088, -4.326], [-8.351, 8.351, -2.748], [-4.176, 4.176, -2.748], [-4.176, 8.351, -2.748], [0.0, 0.0, -2.748], [0.0, 4.176, -2.748], [-10.439, 8.351, -1.374], [-2.088, 8.351, -1.374], [-6.264, 8.351, -1.374], [2.088, 4.176, -1.374], [-2.088, 4.176, -1.374], [-6.264, 10.439, 0.0], [-2.088, 6.264, 0.0], [-6.264, 6.264, 0.0], [-10.439, 10.439, 0.0], [-2.088, 2.088, 0.0], [-8.351, 6.264, 1.579], [0.0, 6.264, 1.579], [-4.176, 6.264, 1.579], [-8.351, 10.439, 1.579], [0.0, 2.088, 1.579], [-8.351, 8.351, 3.158], [-4.176, 4.176, 3.158], [-4.176, 8.351, 3.158], [0.0, 0.0, 3.158], [0.0, 4.176, 3.158], [-10.439, 8.351, 4.531], [-2.088, 8.351, 4.531], [-6.264, 8.351, 4.531], [2.088, 4.176, 4.531], [-2.088, 4.176, 4.531], [-6.243, 10.434, 5.919], [-2.115, 6.26, 5.911], [-6.284, 6.269, 5.918], [-10.412, 10.442, 5.912], [-2.088, 2.088, 5.906], [0.017, 2.092, 7.463], [-0.017, 6.251, 7.463], [-4.209, 6.279, 7.5], [-8.318, 10.417, 7.501], [-8.351, 6.26, 7.544], [-12.454, 8.36, 9.031], [-4.248, 4.16, 9.029], [0.0, 4.171, 9.054], [-4.195, 8.34, 9.139], [-8.327, 8.355, 9.138], [-2.164, 4.16, 10.348], [2.164, 4.182, 10.35], [-10.43, 8.419, 10.501], [-2.093, 8.275, 10.502], [-6.262, 8.347, 10.559], [-2.091, 2.083, 11.692], [-2.12, 6.142, 11.864], [2.122, 2.197, 11.866], [-6.311, 10.512, 11.899], [-6.207, 6.182, 11.9], [0.071, 5.615, 13.314], [-0.073, 2.725, 13.304], [-8.347, 6.252, 13.438], [-4.15, 5.848, 13.558], [-8.37, 10.832, 13.557], [-7.856, 8.414, 15.404], [-4.635, 8.262, 15.41], [3.202, 4.834, 15.642], [-3.145, 3.519, 15.666], [-1.942, 6.566, 16.122], [-10.528, 10.117, 16.138], [-5.63, 5.469, 17.31], [-6.837, 11.204, 17.313], [0.026, 4.173, 17.499], [-8.996, 8.96, 18.563], [-3.468, 7.718, 18.566], [-2.048, 2.082, 18.445], [-2.962, 4.912, 18.498], [3.018, 3.426, 18.499], [-8.332, 6.246, 18.517], [-6.234, 8.337, 19.541], [0.728, 1.403, 19.532], [-0.66, 6.918, 19.521], [-8.448, 10.637, 21.19], [-1.535, 3.724, 21.065], [-7.113, 5.105, 21.204], [-9.532, 7.396, 21.211], [1.614, 4.613, 21.079], [-4.018, 6.022, 21.179], [0.709, 1.378, 22.811], [-0.627, 6.964, 22.791], [-6.233, 8.34, 22.831], [2.8, 3.474, 23.871], [-2.726, 4.866, 23.847], [-8.314, 6.264, 23.951], [-9.051, 9.048, 23.876], [-2.052, 2.089, 23.857], [-3.405, 7.646, 23.846], [-6.938, 11.124, 24.914], [0.034, 4.173, 24.894], [-5.515, 5.558, 24.916], [-0.843, 0.907, 26.533], [-2.202, 6.464, 26.585], [-7.74, 7.93, 26.578], [-10.235, 10.184, 26.653], [-3.299, 3.257, 26.539], [-4.638, 8.774, 26.544], [0.008, 4.068, 28.141], [-5.421, 5.576, 28.177], [-6.96, 11.122, 28.214]]}}, {"contact_face": "(110)", "contact_strains_percent": [2.6, -5.8], "area_angstrom2": 87.2, "formula": "As20Au15Ga40Pb32Sb25", "electron_barrier_eV": 0.41, "hole_barrier_eV": -0.0, "interface_energy_J_per_m2": 0.51, "k_mesh": [6, 2, 1], "largest_force_eV_per_angstrom": 0.039, "relaxation_settled": true, "thickest_mixed_layer_angstrom": 0.0, "contact_atoms": 47, "contact_atoms_over_3.6_angstrom_from_the_semiconductors": 36, "structure_from_the_learned_potential": {"lattice_angstrom": [[4.176, 4.176, 0.0], [-12.527, 8.351, 0.0], [3.673, -2.713, 40.795]], "species": ["Au", "Au", "Au", "Au", "Au", "Pb", "Pb", "Pb", "Au", "Pb", "Pb", "Pb", "Pb", "Pb", "Au", "Sb", "Sb", "Sb", "Sb", "Sb", "Ga", "Ga", "Ga", "Ga", "Ga", "As", "As", "As", "As", "As", "Ga", "Ga", "Ga", "Ga", "Ga", "Sb", "Sb", "Sb", "Sb", "Sb", "Ga", "Ga", "Ga", "Ga", "Ga", "As", "As", "As", "As", "As", "Ga", "Ga", "Ga", "Ga", "Ga", "Sb", "Sb", "Sb", "Sb", "Sb", "Ga", "Ga", "Ga", "Ga", "Ga", "As", "As", "As", "As", "As", "Ga", "Ga", "Ga", "Ga", "Ga", "Sb", "Sb", "Sb", "Sb", "Sb", "Ga", "Ga", "Ga", "Ga", "Ga", "As", "As", "As", "As", "As", "Ga", "Ga", "Ga", "Ga", "Ga", "Sb", "Sb", "Sb", "Sb", "Sb", "Au", "Au", "Pb", "Pb", "Pb", "Pb", "Pb", "Pb", "Pb", "Pb", "Pb", "Pb", "Pb", "Pb", "Au", "Au", "Au", "Au", "Au", "Au", "Pb", "Pb", "Pb", "Pb", "Pb", "Pb", "Pb", "Pb", "Pb", "Pb", "Pb", "Pb"], "cartesian_positions_angstrom": [[-2.863, 8.63, -15.582], [0.702, 5.305, -15.416], [-8.338, 10.246, -15.492], [-10.287, 8.002, -15.594], [-4.913, 6.602, -15.081], [-4.142, 3.842, -14.36], [1.385, 2.608, -14.319], [-5.586, 9.363, -14.206], [-1.257, 4.143, -13.76], [-7.918, 11.948, -13.002], [-8.632, 8.375, -13.035], [-6.521, 5.723, -12.63], [-1.986, 1.721, -12.387], [-2.272, 6.503, -12.32], [-10.098, 10.461, -11.592], [-4.503, 6.279, -10.353], [-0.014, 6.264, -10.37], [-8.94, 6.272, -10.275], [0.143, 2.099, -10.272], [-7.758, 10.412, -10.064], [-4.17, 4.191, -8.784], [-4.282, 8.344, -8.704], [0.01, 4.218, -8.719], [0.107, 0.053, -8.616], [-8.348, 8.258, -8.598], [-10.397, 8.41, -7.195], [-2.114, 8.338, -7.375], [-6.276, 8.289, -7.218], [2.116, 4.198, -7.327], [-2.096, 4.192, -7.339], [-6.265, 10.434, -5.898], [-2.095, 6.271, -5.947], [-6.265, 6.191, -5.906], [-10.433, 10.509, -5.89], [-2.086, 2.11, -5.94], [-8.351, 6.264, -4.326], [0.0, 6.264, -4.326], [-4.176, 6.264, -4.326], [-8.351, 10.439, -4.326], [0.0, 2.088, -4.326], [-8.351, 8.351, -2.748], [-4.176, 4.176, -2.748], [-4.176, 8.351, -2.748], [0.0, 0.0, -2.748], [0.0, 4.176, -2.748], [-10.439, 8.351, -1.374], [-2.088, 8.351, -1.374], [-6.264, 8.351, -1.374], [2.088, 4.176, -1.374], [-2.088, 4.176, -1.374], [-6.264, 10.439, 0.0], [-2.088, 6.264, 0.0], [-6.264, 6.264, 0.0], [-10.439, 10.439, 0.0], [-2.088, 2.088, 0.0], [-8.351, 6.264, 1.579], [0.0, 6.264, 1.579], [-4.176, 6.264, 1.579], [-8.351, 10.439, 1.579], [0.0, 2.088, 1.579], [-8.351, 8.351, 3.158], [-4.176, 4.176, 3.158], [-4.176, 8.351, 3.158], [0.0, 0.0, 3.158], [0.0, 4.176, 3.158], [-10.439, 8.351, 4.531], [-2.088, 8.351, 4.531], [-6.264, 8.351, 4.531], [2.088, 4.176, 4.531], [-2.088, 4.176, 4.531], [-6.278, 10.445, 5.916], [-2.092, 6.265, 5.908], [-6.296, 6.26, 5.909], [-10.42, 10.436, 5.918], [-2.061, 2.09, 5.905], [0.022, 6.253, 7.462], [-4.201, 6.266, 7.465], [0.028, 2.065, 7.502], [-8.383, 6.281, 7.511], [-8.346, 10.433, 7.536], [-4.177, 4.169, 9.029], [0.07, 4.177, 9.051], [-4.266, 8.341, 9.057], [-12.505, 8.351, 9.134], [-8.349, 8.348, 9.148], [-2.148, 8.319, 10.332], [-2.035, 4.193, 10.36], [2.11, 4.198, 10.52], [-10.432, 8.359, 10.54], [-6.281, 8.312, 10.556], [-2.08, 6.273, 11.718], [-1.984, 2.18, 11.813], [-6.294, 6.11, 11.828], [-10.4, 10.457, 11.94], [-6.237, 10.451, 11.942], [0.006, 6.811, 13.27], [-4.136, 5.711, 13.321], [0.012, 2.4, 13.531], [-8.331, 5.911, 13.538], [-8.316, 10.434, 13.556], [-0.549, 4.613, 14.914], [-4.584, 7.845, 15.021], [-7.526, 8.154, 15.384], [-0.463, 0.16, 15.448], [-1.836, 7.021, 15.886], [-2.504, 3.7, 17.006], [-4.962, 5.892, 17.2], [-10.817, 7.114, 17.489], [0.738, 4.575, 17.556], [-9.938, 10.256, 17.547], [-4.134, 9.308, 17.533], [-7.454, 8.145, 18.986], [-1.797, 6.823, 19.094], [-0.492, 1.23, 19.017], [-8.277, 10.904, 20.122], [-6.758, 5.406, 20.256], [-1.299, 4.009, 19.754], [-10.249, 8.654, 20.086], [-4.644, 7.409, 19.811], [-3.266, 1.895, 20.255], [1.483, 3.219, 21.091], [-9.58, 5.94, 21.18], [-3.928, 4.728, 21.071], [-11.907, 8.332, 22.771], [-6.321, 7.118, 22.718], [-0.787, 5.485, 22.731], [-8.709, 9.271, 22.725], [-3.0, 7.838, 22.717], [-1.603, 2.278, 22.752], [-9.528, 6.227, 24.565], [-3.865, 4.611, 24.399], [1.539, 3.116, 24.534]]}, "structure_relaxed_in_r2scan": {"lattice_angstrom": [[4.176, 4.176, 0.0], [-12.527, 8.351, 0.0], [3.645, -2.705, 40.713]], "species": ["Au", "Au", "Au", "Au", "Au", "Pb", "Pb", "Pb", "Au", "Pb", "Pb", "Pb", "Pb", "Pb", "Au", "Sb", "Sb", "Sb", "Sb", "Sb", "Ga", "Ga", "Ga", "Ga", "Ga", "As", "As", "As", "As", "As", "Ga", "Ga", "Ga", "Ga", "Ga", "Sb", "Sb", "Sb", "Sb", "Sb", "Ga", "Ga", "Ga", "Ga", "Ga", "As", "As", "As", "As", "As", "Ga", "Ga", "Ga", "Ga", "Ga", "Sb", "Sb", "Sb", "Sb", "Sb", "Ga", "Ga", "Ga", "Ga", "Ga", "As", "As", "As", "As", "As", "Ga", "Ga", "Ga", "Ga", "Ga", "Sb", "Sb", "Sb", "Sb", "Sb", "Ga", "Ga", "Ga", "Ga", "Ga", "As", "As", "As", "As", "As", "Ga", "Ga", "Ga", "Ga", "Ga", "Sb", "Sb", "Sb", "Sb", "Sb", "Au", "Au", "Pb", "Pb", "Pb", "Pb", "Pb", "Pb", "Pb", "Pb", "Pb", "Pb", "Pb", "Pb", "Au", "Au", "Au", "Au", "Au", "Au", "Pb", "Pb", "Pb", "Pb", "Pb", "Pb", "Pb", "Pb", "Pb", "Pb", "Pb", "Pb"], "cartesian_positions_angstrom": [[-2.89, 8.585, -15.433], [0.684, 5.319, -15.436], [-8.188, 10.155, -15.439], [-10.352, 8.043, -15.576], [-4.91, 6.581, -15.229], [-4.108, 3.888, -14.442], [1.455, 2.622, -14.377], [-5.605, 9.132, -13.925], [-1.214, 4.134, -13.798], [-7.978, 11.932, -13.018], [-8.781, 8.37, -13.02], [-6.51, 5.889, -12.634], [-1.952, 1.771, -12.358], [-2.204, 6.47, -12.356], [-10.136, 10.576, -11.616], [-4.433, 6.289, -10.353], [0.01, 6.253, -10.341], [-8.989, 6.276, -10.259], [0.153, 2.074, -10.224], [-7.767, 10.418, -10.063], [-4.162, 4.198, -8.769], [-4.285, 8.347, -8.693], [0.007, 4.204, -8.695], [0.102, 0.032, -8.578], [-8.367, 8.263, -8.594], [-10.397, 8.417, -7.174], [-2.116, 8.334, -7.37], [-6.287, 8.276, -7.216], [2.112, 4.194, -7.31], [-2.094, 4.194, -7.321], [-6.264, 10.424, -5.898], [-2.095, 6.276, -5.937], [-6.265, 6.18, -5.899], [-10.434, 10.513, -5.874], [-2.086, 2.109, -5.929], [-8.351, 6.264, -4.326], [0.0, 6.264, -4.326], [-4.176, 6.264, -4.326], [-8.351, 10.439, -4.326], [0.0, 2.088, -4.326], [-8.351, 8.351, -2.748], [-4.176, 4.176, -2.748], [-4.176, 8.351, -2.748], [0.0, 0.0, -2.748], [0.0, 4.176, -2.748], [-10.439, 8.351, -1.374], [-2.088, 8.351, -1.374], [-6.264, 8.351, -1.374], [2.088, 4.176, -1.374], [-2.088, 4.176, -1.374], [-6.264, 10.439, 0.0], [-2.088, 6.264, 0.0], [-6.264, 6.264, 0.0], [-10.439, 10.439, 0.0], [-2.088, 2.088, 0.0], [-8.351, 6.264, 1.579], [0.0, 6.264, 1.579], [-4.176, 6.264, 1.579], [-8.351, 10.439, 1.579], [0.0, 2.088, 1.579], [-8.351, 8.351, 3.158], [-4.176, 4.176, 3.158], [-4.176, 8.351, 3.158], [0.0, 0.0, 3.158], [0.0, 4.176, 3.158], [-10.439, 8.351, 4.531], [-2.088, 8.351, 4.531], [-6.264, 8.351, 4.531], [2.088, 4.176, 4.531], [-2.088, 4.176, 4.531], [-6.282, 10.446, 5.916], [-2.092, 6.264, 5.908], [-6.299, 6.258, 5.907], [-10.416, 10.434, 5.918], [-2.059, 2.089, 5.906], [0.022, 6.253, 7.46], [-4.206, 6.261, 7.459], [0.032, 2.061, 7.503], [-8.389, 6.283, 7.509], [-8.348, 10.434, 7.542], [-4.183, 4.167, 9.023], [0.08, 4.173, 9.041], [-4.293, 8.34, 9.038], [-12.496, 8.351, 9.136], [-8.363, 8.347, 9.145], [-2.174, 8.312, 10.301], [-2.029, 4.194, 10.339], [2.114, 4.197, 10.514], [-10.433, 8.354, 10.555], [-6.297, 8.31, 10.547], [-2.096, 6.27, 11.696], [-2.018, 2.179, 11.795], [-6.307, 6.101, 11.798], [-10.404, 10.464, 11.945], [-6.26, 10.43, 11.956], [-0.026, 6.847, 13.243], [-4.157, 5.703, 13.276], [-0.013, 2.432, 13.496], [-8.323, 5.891, 13.514], [-8.331, 10.422, 13.583], [-0.542, 4.639, 14.909], [-4.489, 7.809, 15.024], [-7.484, 8.109, 15.397], [-0.42, 0.231, 15.464], [-1.722, 7.066, 15.98], [-2.537, 3.744, 17.006], [-4.957, 5.929, 17.248], [-10.767, 7.124, 17.519], [0.741, 4.579, 17.542], [-9.9, 10.233, 17.441], [-4.136, 9.252, 17.545], [-7.453, 8.231, 18.857], [-1.934, 6.672, 19.117], [-0.422, 1.22, 18.835], [-8.224, 10.961, 20.171], [-6.727, 5.382, 20.133], [-1.248, 3.903, 19.786], [-10.213, 8.722, 20.047], [-4.717, 7.446, 19.936], [-3.294, 1.95, 20.129], [1.512, 3.274, 21.048], [-9.557, 6.01, 21.161], [-3.935, 4.68, 21.19], [-11.853, 8.457, 22.81], [-6.268, 7.137, 22.671], [-0.792, 5.485, 22.626], [-8.637, 9.267, 22.687], [-2.985, 7.813, 22.64], [-1.634, 2.286, 22.71], [-9.594, 6.188, 24.396], [-3.968, 4.548, 24.408], [1.537, 3.135, 24.324]]}}, {"contact_face": "(101)", "contact_strains_percent": [4.6, -3.8], "area_angstrom2": 104.6, "formula": "As24Au16Ga48Pb37Sb30", "electron_barrier_eV": 0.23, "hole_barrier_eV": 0.18, "interface_energy_J_per_m2": 0.54, "k_mesh": [4, 2, 1], "largest_force_eV_per_angstrom": 0.054, "relaxation_settled": true, "thickest_mixed_layer_angstrom": 0.0, "contact_atoms": 53, "contact_atoms_over_3.6_angstrom_from_the_semiconductors": 37, "structure_from_the_learned_potential": {"lattice_angstrom": [[-4.176, 8.351, 0.0], [-8.351, -8.351, 0.0], [0.109, -5.323, 39.937]], "species": ["Pb", "Pb", "Pb", "Au", "Au", "Au", "Pb", "Pb", "Pb", "Pb", "Pb", "Pb", "Au", "Au", "Pb", "Pb", "Pb", "Pb", "Sb", "Sb", "Sb", "Sb", "Sb", "Sb", "Ga", "Ga", "Ga", "Ga", "Ga", "Ga", "As", "As", "As", "As", "As", "As", "Ga", "Ga", "Ga", "Ga", "Ga", "Ga", "Sb", "Sb", "Sb", "Sb", "Sb", "Sb", "Ga", "Ga", "Ga", "Ga", "Ga", "Ga", "As", "As", "As", "As", "As", "As", "Ga", "Ga", "Ga", "Ga", "Ga", "Ga", "Sb", "Sb", "Sb", "Sb", "Sb", "Sb", "Ga", "Ga", "Ga", "Ga", "Ga", "Ga", "As", "As", "As", "As", "As", "As", "Ga", "Ga", "Ga", "Ga", "Ga", "Ga", "Sb", "Sb", "Sb", "Sb", "Sb", "Sb", "Ga", "Ga", "Ga", "Ga", "Ga", "Ga", "As", "As", "As", "As", "As", "As", "Ga", "Ga", "Ga", "Ga", "Ga", "Ga", "Sb", "Sb", "Sb", "Sb", "Sb", "Sb", "Pb", "Pb", "Pb", "Au", "Au", "Pb", "Pb", "Pb", "Pb", "Pb", "Pb", "Au", "Au", "Au", "Pb", "Pb", "Pb", "Pb", "Pb", "Pb", "Au", "Au", "Au", "Pb", "Pb", "Pb", "Pb", "Pb", "Pb", "Au", "Au", "Au", "Pb", "Pb", "Pb"], "cartesian_positions_angstrom": [[-8.431, 3.17, -15.507], [-2.889, 0.299, -15.379], [-9.682, -2.592, -15.306], [-6.707, 5.592, -14.877], [-8.106, 0.041, -14.922], [-9.67, -5.598, -14.44], [-11.342, 1.006, -14.749], [-6.01, -2.103, -14.681], [-4.404, 3.457, -14.516], [-4.387, 6.702, -13.374], [-5.862, 1.002, -12.899], [-7.225, -4.618, -12.97], [-8.717, 2.157, -12.856], [-3.848, -1.181, -12.888], [-9.448, -0.775, -12.465], [-1.962, 1.044, -12.069], [-2.315, 4.503, -12.032], [-6.864, 4.415, -12.111], [-4.326, 2.11, -10.376], [-7.629, -2.095, -10.318], [-4.657, -2.018, -10.301], [-7.793, -6.267, -10.234], [-4.59, 6.24, -10.319], [-9.02, 2.047, -10.156], [-8.293, -0.085, -8.668], [-4.288, -4.134, -8.651], [-4.12, 8.295, -8.708], [-8.229, -4.165, -8.67], [-4.195, 0.083, -8.693], [-4.213, 4.181, -8.724], [-10.416, -4.174, -7.387], [-10.405, -0.095, -7.287], [-6.266, -4.155, -7.164], [-6.246, 0.072, -7.253], [-6.307, 4.183, -7.333], [-2.074, 0.02, -7.344], [-2.084, 2.102, -5.95], [-10.434, -2.15, -5.912], [-10.433, 2.031, -5.9], [-6.263, -2.028, -5.876], [-6.274, 2.143, -5.895], [-6.27, 6.282, -5.941], [-8.351, -6.264, -4.326], [-8.351, -2.088, -4.326], [-8.351, 2.088, -4.326], [-4.176, -2.088, -4.326], [-4.176, 2.088, -4.326], [-4.176, 6.264, -4.326], [-8.351, -4.176, -2.748], [-8.351, 0.0, -2.748], [-8.351, 4.176, -2.748], [-4.176, 0.0, -2.748], [-4.176, 4.176, -2.748], [0.0, 0.0, -2.748], [-10.439, -4.176, -1.374], [-10.439, 0.0, -1.374], [-6.264, -4.176, -1.374], [-6.264, 0.0, -1.374], [-6.264, 4.176, -1.374], [-2.088, 0.0, -1.374], [-2.088, 2.088, 0.0], [-10.439, -2.088, 0.0], [-10.439, 2.088, 0.0], [-6.264, -2.088, 0.0], [-6.264, 2.088, 0.0], [-6.264, 6.264, 0.0], [-8.351, -6.264, 1.579], [-8.351, -2.088, 1.579], [-8.351, 2.088, 1.579], [-4.176, -2.088, 1.579], [-4.176, 2.088, 1.579], [-4.176, 6.264, 1.579], [-8.351, -4.176, 3.158], [-8.351, 0.0, 3.158], [-8.351, 4.176, 3.158], [-4.176, 0.0, 3.158], [-4.176, 4.176, 3.158], [0.0, 0.0, 3.158], [-10.439, -4.176, 4.531], [-10.439, 0.0, 4.531], [-6.264, -4.176, 4.531], [-6.264, 0.0, 4.531], [-6.264, 4.176, 4.531], [-2.088, 0.0, 4.531], [-2.094, 2.09, 5.915], [-10.434, -2.097, 5.898], [-10.434, 2.103, 5.907], [-6.273, -2.101, 5.906], [-6.269, 2.099, 5.899], [-6.265, 6.261, 5.921], [-4.155, 6.223, 7.491], [-4.194, -2.122, 7.499], [-8.36, -2.125, 7.492], [-4.196, 2.107, 7.494], [-8.344, -6.233, 7.49], [-8.346, 2.116, 7.493], [-12.46, -0.003, 9.004], [-4.25, -0.007, 9.026], [-8.345, -0.004, 9.003], [-4.165, 4.164, 9.14], [-8.342, 4.172, 9.15], [-8.377, -4.181, 9.146], [-2.083, -0.022, 10.244], [-10.372, -0.0, 10.407], [-6.341, -0.003, 10.44], [-6.28, -4.191, 10.522], [-6.231, 4.189, 10.562], [-2.111, 4.144, 10.586], [-2.062, 1.901, 11.77], [-2.096, -1.955, 11.77], [-10.359, 2.039, 11.872], [-6.355, 2.047, 11.913], [-6.338, -2.078, 11.872], [-10.43, -2.017, 11.886], [-4.182, 1.403, 13.37], [-8.326, -6.89, 13.405], [-4.196, -1.548, 13.347], [-4.201, 6.918, 13.38], [-8.38, 2.448, 13.593], [-8.391, -2.256, 13.56], [-7.226, 4.904, 15.566], [-2.06, 2.454, 15.549], [-8.097, 0.055, 15.422], [-8.768, -3.472, 15.986], [-1.845, -0.682, 16.326], [-6.476, -5.349, 16.062], [-3.702, 5.712, 16.19], [-4.807, 0.103, 16.291], [-12.064, 0.536, 17.722], [-6.574, -2.31, 17.78], [-5.244, 3.133, 17.84], [-8.57, 3.992, 17.988], [-9.853, -1.437, 17.776], [-2.766, 1.335, 18.227], [-2.748, -1.935, 18.826], [-9.514, -4.479, 18.619], [-8.31, 1.05, 18.587], [-6.614, -5.343, 19.946], [-5.301, 0.181, 19.949], [-3.798, 5.709, 19.909], [-3.678, 2.724, 20.533], [-10.539, -0.076, 20.386], [-5.043, -2.86, 20.592], [-1.23, 0.576, 20.764], [-8.241, -2.059, 20.706], [-6.862, 3.437, 20.783], [-9.676, -4.664, 22.28], [-8.362, 0.934, 22.351], [-2.712, -1.905, 22.451], [-4.685, 4.393, 22.709], [-7.386, -6.704, 22.551], [-5.954, -1.109, 22.674], [-4.209, 1.337, 23.101], [-11.383, -1.447, 23.097], [-5.737, -4.208, 23.216]]}, "structure_relaxed_in_r2scan": {"lattice_angstrom": [[-4.176, 8.351, 0.0], [-8.351, -8.351, 0.0], [0.046, -5.31, 39.93]], "species": ["Pb", "Pb", "Pb", "Au", "Au", "Au", "Pb", "Pb", "Pb", "Pb", "Pb", "Pb", "Au", "Au", "Pb", "Pb", "Pb", "Pb", "Sb", "Sb", "Sb", "Sb", "Sb", "Sb", "Ga", "Ga", "Ga", "Ga", "Ga", "Ga", "As", "As", "As", "As", "As", "As", "Ga", "Ga", "Ga", "Ga", "Ga", "Ga", "Sb", "Sb", "Sb", "Sb", "Sb", "Sb", "Ga", "Ga", "Ga", "Ga", "Ga", "Ga", "As", "As", "As", "As", "As", "As", "Ga", "Ga", "Ga", "Ga", "Ga", "Ga", "Sb", "Sb", "Sb", "Sb", "Sb", "Sb", "Ga", "Ga", "Ga", "Ga", "Ga", "Ga", "As", "As", "As", "As", "As", "As", "Ga", "Ga", "Ga", "Ga", "Ga", "Ga", "Sb", "Sb", "Sb", "Sb", "Sb", "Sb", "Ga", "Ga", "Ga", "Ga", "Ga", "Ga", "As", "As", "As", "As", "As", "As", "Ga", "Ga", "Ga", "Ga", "Ga", "Ga", "Sb", "Sb", "Sb", "Sb", "Sb", "Sb", "Pb", "Pb", "Pb", "Au", "Au", "Pb", "Pb", "Pb", "Pb", "Pb", "Pb", "Au", "Au", "Au", "Pb", "Pb", "Pb", "Pb", "Pb", "Pb", "Au", "Au", "Au", "Pb", "Pb", "Pb", "Pb", "Pb", "Pb", "Au", "Au", "Au", "Pb", "Pb", "Pb"], "cartesian_positions_angstrom": [[-8.46, 3.209, -15.452], [-2.869, 0.265, -15.38], [-9.746, -2.584, -15.288], [-6.774, 5.624, -14.871], [-8.084, 0.105, -14.95], [-9.683, -5.592, -14.437], [-11.372, 0.933, -14.841], [-6.108, -2.069, -14.662], [-4.376, 3.479, -14.608], [-4.394, 6.67, -13.357], [-5.795, 1.01, -12.952], [-7.199, -4.721, -13.022], [-8.712, 2.093, -12.833], [-3.881, -1.234, -12.843], [-9.381, -0.773, -12.479], [-2.032, 1.071, -12.068], [-2.235, 4.563, -12.007], [-6.872, 4.351, -12.162], [-4.395, 2.095, -10.34], [-7.624, -2.09, -10.278], [-4.677, -2.013, -10.273], [-7.751, -6.268, -10.215], [-4.63, 6.258, -10.306], [-9.008, 2.049, -10.13], [-8.304, -0.08, -8.64], [-4.27, -4.133, -8.642], [-4.112, 8.294, -8.691], [-8.224, -4.181, -8.648], [-4.21, 0.086, -8.665], [-4.2, 4.18, -8.738], [-10.415, -4.18, -7.381], [-10.409, -0.102, -7.26], [-6.255, -4.148, -7.153], [-6.257, 0.074, -7.231], [-6.293, 4.193, -7.327], [-2.072, 0.02, -7.336], [-2.084, 2.097, -5.941], [-10.435, -2.162, -5.901], [-10.432, 2.03, -5.898], [-6.265, -2.023, -5.87], [-6.272, 2.15, -5.89], [-6.268, 6.284, -5.936], [-8.351, -6.264, -4.326], [-8.351, -2.088, -4.326], [-8.351, 2.088, -4.326], [-4.176, -2.088, -4.326], [-4.176, 2.088, -4.326], [-4.176, 6.264, -4.326], [-8.351, -4.176, -2.748], [-8.351, 0.0, -2.748], [-8.351, 4.176, -2.748], [-4.176, 0.0, -2.748], [-4.176, 4.176, -2.748], [0.0, 0.0, -2.748], [-10.439, -4.176, -1.374], [-10.439, 0.0, -1.374], [-6.264, -4.176, -1.374], [-6.264, 0.0, -1.374], [-6.264, 4.176, -1.374], [-2.088, 0.0, -1.374], [-2.088, 2.088, 0.0], [-10.439, -2.088, 0.0], [-10.439, 2.088, 0.0], [-6.264, -2.088, 0.0], [-6.264, 2.088, 0.0], [-6.264, 6.264, 0.0], [-8.351, -6.264, 1.579], [-8.351, -2.088, 1.579], [-8.351, 2.088, 1.579], [-4.176, -2.088, 1.579], [-4.176, 2.088, 1.579], [-4.176, 6.264, 1.579], [-8.351, -4.176, 3.158], [-8.351, 0.0, 3.158], [-8.351, 4.176, 3.158], [-4.176, 0.0, 3.158], [-4.176, 4.176, 3.158], [0.0, 0.0, 3.158], [-10.439, -4.176, 4.531], [-10.439, 0.0, 4.531], [-6.264, -4.176, 4.531], [-6.264, 0.0, 4.531], [-6.264, 4.176, 4.531], [-2.088, 0.0, 4.531], [-2.094, 2.088, 5.918], [-10.437, -2.098, 5.899], [-10.438, 2.102, 5.909], [-6.272, -2.104, 5.911], [-6.268, 2.099, 5.902], [-6.264, 6.26, 5.925], [-4.156, 6.226, 7.489], [-4.192, -2.125, 7.498], [-8.364, -2.127, 7.487], [-4.195, 2.106, 7.491], [-8.348, -6.236, 7.487], [-8.348, 2.117, 7.484], [-12.456, -0.003, 9.004], [-4.254, -0.01, 9.022], [-8.35, -0.003, 8.992], [-4.163, 4.163, 9.127], [-8.342, 4.166, 9.142], [-8.388, -4.184, 9.134], [-2.085, -0.025, 10.236], [-10.374, 0.002, 10.4], [-6.345, -0.013, 10.424], [-6.288, -4.191, 10.494], [-6.231, 4.174, 10.54], [-2.115, 4.144, 10.565], [-2.049, 1.904, 11.763], [-2.09, -1.973, 11.748], [-10.368, 2.047, 11.85], [-6.337, 2.03, 11.888], [-6.363, -2.084, 11.85], [-10.429, -2.024, 11.87], [-4.183, 1.384, 13.358], [-8.32, -6.913, 13.392], [-4.206, -1.543, 13.285], [-4.197, 6.897, 13.354], [-8.375, 2.472, 13.547], [-8.392, -2.276, 13.528], [-7.255, 4.953, 15.534], [-2.024, 2.468, 15.532], [-8.012, 0.073, 15.352], [-8.633, -3.476, 15.974], [-1.86, -0.603, 16.386], [-6.387, -5.382, 16.018], [-3.763, 5.784, 16.212], [-4.788, 0.215, 16.332], [-11.992, 0.525, 17.742], [-6.504, -2.296, 17.834], [-5.202, 3.196, 17.908], [-8.572, 3.96, 17.947], [-9.799, -1.494, 17.73], [-2.769, 1.388, 18.234], [-2.73, -1.982, 18.81], [-9.448, -4.48, 18.572], [-8.28, 0.986, 18.55], [-6.541, -5.315, 19.969], [-5.257, 0.186, 20.004], [-3.769, 5.702, 19.931], [-3.612, 2.71, 20.583], [-10.5, -0.069, 20.371], [-5.008, -2.801, 20.631], [-1.227, 0.561, 20.705], [-8.266, -2.125, 20.73], [-6.912, 3.428, 20.777], [-9.662, -4.667, 22.298], [-8.431, 0.964, 22.356], [-2.663, -1.9, 22.42], [-4.733, 4.37, 22.661], [-7.488, -6.744, 22.547], [-6.095, -1.144, 22.713], [-4.349, 1.322, 23.109], [-11.415, -1.418, 23.092], [-5.75, -4.228, 23.207]]}}, {"contact_face": "(101)", "contact_strains_percent": [5.8, -4.8], "area_angstrom2": 104.6, "formula": "As24Au17Ga50Pb36Sb30", "electron_barrier_eV": 0.28, "hole_barrier_eV": 0.13, "interface_energy_J_per_m2": 0.58, "k_mesh": [4, 2, 1], "largest_force_eV_per_angstrom": 0.054, "relaxation_settled": true, "thickest_mixed_layer_angstrom": 0.0, "contact_atoms": 53, "contact_atoms_over_3.6_angstrom_from_the_semiconductors": 36, "structure_from_the_learned_potential": {"lattice_angstrom": [[4.176, 4.176, 0.0], [-12.527, 12.527, 0.0], [4.399, -7.353, 40.181]], "species": ["Pb", "Pb", "Pb", "Au", "Au", "Au", "Pb", "Pb", "Pb", "Pb", "Pb", "Pb", "Au", "Au", "Pb", "Pb", "Pb", "Au", "Ga", "Ga", "Sb", "Sb", "Sb", "Sb", "Sb", "Sb", "Ga", "Ga", "Ga", "Ga", "Ga", "Ga", "As", "As", "As", "As", "As", "As", "Ga", "Ga", "Ga", "Ga", "Ga", "Ga", "Sb", "Sb", "Sb", "Sb", "Sb", "Sb", "Ga", "Ga", "Ga", "Ga", "Ga", "Ga", "As", "As", "As", "As", "As", "As", "Ga", "Ga", "Ga", "Ga", "Ga", "Ga", "Sb", "Sb", "Sb", "Sb", "Sb", "Sb", "Ga", "Ga", "Ga", "Ga", "Ga", "Ga", "As", "As", "As", "As", "As", "As", "Ga", "Ga", "Ga", "Ga", "Ga", "Ga", "Sb", "Sb", "Sb", "Sb", "Sb", "Sb", "Ga", "Ga", "Ga", "Ga", "Ga", "Ga", "As", "As", "As", "As", "As", "As", "Ga", "Ga", "Ga", "Ga", "Ga", "Ga", "Sb", "Sb", "Sb", "Sb", "Sb", "Sb", "Pb", "Pb", "Pb", "Au", "Au", "Pb", "Pb", "Pb", "Pb", "Pb", "Pb", "Au", "Au", "Au", "Pb", "Pb", "Pb", "Pb", "Pb", "Pb", "Au", "Au", "Au", "Pb", "Pb", "Pb", "Pb", "Pb", "Pb", "Au", "Au", "Au", "Pb", "Pb", "Pb"], "cartesian_positions_angstrom": [[-4.036, 8.963, -15.98], [-2.042, 2.947, -15.872], [-7.288, 14.251, -15.634], [0.615, 4.323, -15.313], [-8.73, 11.276, -15.276], [-5.851, 6.656, -14.934], [-1.459, 6.5, -14.951], [1.58, 1.525, -14.981], [-7.751, 8.674, -14.203], [-6.529, 11.9, -13.365], [-4.035, 4.951, -13.362], [3.178, 4.267, -13.583], [1.145, 6.294, -13.107], [-8.254, 14.176, -12.792], [-3.302, 8.8, -12.9], [-0.667, 3.734, -12.667], [-10.055, 11.719, -12.677], [-6.147, 7.306, -12.046], [-6.398, 9.782, -11.454], [-1.99, 6.522, -11.683], [-4.09, 10.493, -10.323], [0.619, 2.042, -10.29], [0.318, 6.269, -10.382], [-8.984, 14.59, -10.199], [-4.269, 6.318, -10.271], [-8.655, 10.418, -10.258], [-8.356, 16.72, -8.666], [0.126, 4.152, -8.727], [-8.441, 12.482, -8.661], [-4.121, 8.408, -8.67], [-4.148, 4.172, -8.724], [-4.273, 12.533, -8.648], [-6.343, 12.507, -7.279], [-10.48, 12.474, -7.239], [-2.045, 8.343, -7.291], [-6.278, 8.37, -7.327], [2.119, 4.241, -7.248], [-2.024, 4.196, -7.368], [-6.276, 10.422, -5.912], [-10.45, 10.403, -5.886], [-2.077, 6.255, -5.927], [-6.258, 6.279, -5.93], [-10.44, 14.621, -5.91], [2.096, 6.329, -5.908], [-4.176, 10.439, -4.326], [-8.351, 10.439, -4.326], [0.0, 6.264, -4.326], [-4.176, 6.264, -4.326], [-8.351, 14.615, -4.326], [0.0, 2.088, -4.326], [-8.351, 8.351, -2.748], [-8.351, 12.527, -2.748], [-4.176, 4.176, -2.748], [-4.176, 8.351, -2.748], [0.0, 0.0, -2.748], [0.0, 4.176, -2.748], [-6.264, 12.527, -1.374], [-10.439, 12.527, -1.374], [-2.088, 8.351, -1.374], [-6.264, 8.351, -1.374], [2.088, 4.176, -1.374], [-2.088, 4.176, -1.374], [-6.264, 10.439, 0.0], [-10.439, 10.439, 0.0], [-2.088, 6.264, 0.0], [-6.264, 6.264, 0.0], [-10.439, 14.615, 0.0], [2.088, 6.264, 0.0], [-4.176, 10.439, 1.579], [-8.351, 10.439, 1.579], [0.0, 6.264, 1.579], [-4.176, 6.264, 1.579], [-8.351, 14.615, 1.579], [0.0, 2.088, 1.579], [-8.351, 8.351, 3.158], [-8.351, 12.527, 3.158], [-4.176, 4.176, 3.158], [-4.176, 8.351, 3.158], [0.0, 0.0, 3.158], [0.0, 4.176, 3.158], [-6.264, 12.527, 4.531], [-10.439, 12.527, 4.531], [-2.088, 8.351, 4.531], [-6.264, 8.351, 4.531], [2.088, 4.176, 4.531], [-2.088, 4.176, 4.531], [-6.259, 10.447, 5.901], [-10.443, 10.442, 5.918], [-2.081, 6.265, 5.922], [-6.261, 6.257, 5.904], [-10.454, 14.604, 5.906], [2.083, 6.273, 5.905], [-4.172, 10.441, 7.484], [-8.337, 10.434, 7.489], [-4.181, 6.259, 7.498], [-8.371, 14.607, 7.491], [-0.016, 2.076, 7.492], [0.014, 6.265, 7.512], [-4.218, 8.356, 9.065], [-8.298, 8.35, 9.07], [-8.343, 12.52, 9.074], [4.085, 4.161, 9.078], [-4.169, 4.184, 9.107], [0.054, 4.161, 9.074], [-10.511, 12.502, 10.372], [-6.195, 12.51, 10.425], [-2.008, 4.175, 10.436], [-2.157, 8.378, 10.434], [-6.253, 8.358, 10.526], [2.056, 4.152, 10.574], [-10.365, 10.449, 11.743], [-2.027, 6.284, 11.773], [-6.181, 10.464, 11.895], [-10.514, 14.484, 11.884], [-2.163, 10.429, 11.903], [-2.029, 2.144, 11.91], [-4.126, 5.682, 13.316], [-8.295, 13.97, 13.325], [-8.336, 11.023, 13.389], [-0.004, 6.87, 13.39], [-0.039, 1.694, 13.591], [-4.176, 10.623, 13.655], [-5.605, 13.118, 15.158], [-2.552, 8.567, 15.336], [0.193, 4.121, 15.374], [2.93, 5.022, 15.992], [-4.37, 6.213, 15.969], [-6.089, 8.676, 15.976], [-9.024, 14.698, 16.177], [-3.165, 3.328, 16.376], [-11.276, 12.931, 17.612], [-1.634, 6.017, 17.766], [-4.46, 11.242, 17.675], [-6.741, 13.801, 17.762], [-3.84, 8.28, 18.022], [-0.666, 2.901, 18.026], [-8.091, 11.068, 17.869], [1.898, 4.31, 18.733], [-5.358, 5.518, 18.617], [-6.358, 8.756, 19.704], [-3.288, 3.209, 19.922], [-8.9, 14.196, 19.977], [-10.251, 11.372, 19.952], [-3.652, 10.077, 20.391], [-0.715, 4.662, 20.374], [-5.78, 12.464, 20.467], [-2.9, 7.011, 20.763], [0.151, 1.578, 20.71], [-8.116, 10.753, 22.001], [-5.366, 5.44, 22.308], [1.701, 4.39, 22.439], [-10.35, 12.649, 22.447], [-7.527, 7.797, 22.474], [-0.401, 6.55, 22.529], [-8.149, 14.659, 23.23], [-4.851, 9.23, 23.074], [-1.842, 3.811, 23.167]]}, "structure_relaxed_in_r2scan": {"lattice_angstrom": [[4.176, 4.176, 0.0], [-12.527, 12.527, 0.0], [4.511, -7.472, 40.111]], "species": ["Pb", "Pb", "Pb", "Au", "Au", "Au", "Pb", "Pb", "Pb", "Pb", "Pb", "Pb", "Au", "Au", "Pb", "Pb", "Pb", "Au", "Ga", "Ga", "Sb", "Sb", "Sb", "Sb", "Sb", "Sb", "Ga", "Ga", "Ga", "Ga", "Ga", "Ga", "As", "As", "As", "As", "As", "As", "Ga", "Ga", "Ga", "Ga", "Ga", "Ga", "Sb", "Sb", "Sb", "Sb", "Sb", "Sb", "Ga", "Ga", "Ga", "Ga", "Ga", "Ga", "As", "As", "As", "As", "As", "As", "Ga", "Ga", "Ga", "Ga", "Ga", "Ga", "Sb", "Sb", "Sb", "Sb", "Sb", "Sb", "Ga", "Ga", "Ga", "Ga", "Ga", "Ga", "As", "As", "As", "As", "As", "As", "Ga", "Ga", "Ga", "Ga", "Ga", "Ga", "Sb", "Sb", "Sb", "Sb", "Sb", "Sb", "Ga", "Ga", "Ga", "Ga", "Ga", "Ga", "As", "As", "As", "As", "As", "As", "Ga", "Ga", "Ga", "Ga", "Ga", "Ga", "Sb", "Sb", "Sb", "Sb", "Sb", "Sb", "Pb", "Pb", "Pb", "Au", "Au", "Pb", "Pb", "Pb", "Pb", "Pb", "Pb", "Au", "Au", "Au", "Pb", "Pb", "Pb", "Pb", "Pb", "Pb", "Au", "Au", "Au", "Pb", "Pb", "Pb", "Pb", "Pb", "Pb", "Au", "Au", "Au", "Pb", "Pb", "Pb"], "cartesian_positions_angstrom": [[-4.124, 9.063, -15.963], [-2.164, 3.007, -15.893], [-7.41, 14.418, -15.587], [0.489, 4.257, -15.204], [-8.78, 11.205, -15.206], [-5.809, 6.659, -15.006], [-1.608, 6.485, -14.917], [1.549, 1.537, -14.969], [-7.706, 8.643, -14.153], [-6.53, 11.918, -13.436], [-4.127, 4.966, -13.35], [3.141, 4.288, -13.602], [0.995, 6.285, -13.184], [-8.261, 14.224, -12.721], [-3.305, 8.709, -12.887], [-0.802, 3.662, -12.585], [-10.001, 11.676, -12.643], [-6.107, 7.249, -12.012], [-6.364, 9.785, -11.539], [-1.909, 6.483, -11.648], [-4.102, 10.523, -10.332], [0.626, 2.027, -10.252], [0.409, 6.275, -10.348], [-9.022, 14.615, -10.154], [-4.194, 6.294, -10.249], [-8.584, 10.396, -10.25], [-8.36, 16.721, -8.621], [0.126, 4.157, -8.71], [-8.424, 12.481, -8.664], [-4.101, 8.427, -8.689], [-4.136, 4.164, -8.703], [-4.267, 12.523, -8.616], [-6.34, 12.502, -7.265], [-10.464, 12.46, -7.231], [-2.044, 8.345, -7.29], [-6.26, 8.367, -7.329], [2.116, 4.24, -7.221], [-2.019, 4.197, -7.346], [-6.274, 10.411, -5.906], [-10.447, 10.392, -5.877], [-2.076, 6.258, -5.92], [-6.254, 6.278, -5.928], [-10.439, 14.614, -5.91], [2.096, 6.335, -5.896], [-4.176, 10.439, -4.326], [-8.351, 10.439, -4.326], [0.0, 6.264, -4.326], [-4.176, 6.264, -4.326], [-8.351, 14.615, -4.326], [0.0, 2.088, -4.326], [-8.351, 8.351, -2.748], [-8.351, 12.527, -2.748], [-4.176, 4.176, -2.748], [-4.176, 8.351, -2.748], [0.0, 0.0, -2.748], [0.0, 4.176, -2.748], [-6.264, 12.527, -1.374], [-10.439, 12.527, -1.374], [-2.088, 8.351, -1.374], [-6.264, 8.351, -1.374], [2.088, 4.176, -1.374], [-2.088, 4.176, -1.374], [-6.264, 10.439, 0.0], [-10.439, 10.439, 0.0], [-2.088, 6.264, 0.0], [-6.264, 6.264, 0.0], [-10.439, 14.615, 0.0], [2.088, 6.264, 0.0], [-4.176, 10.439, 1.579], [-8.351, 10.439, 1.579], [0.0, 6.264, 1.579], [-4.176, 6.264, 1.579], [-8.351, 14.615, 1.579], [0.0, 2.088, 1.579], [-8.351, 8.351, 3.158], [-8.351, 12.527, 3.158], [-4.176, 4.176, 3.158], [-4.176, 8.351, 3.158], [0.0, 0.0, 3.158], [0.0, 4.176, 3.158], [-6.264, 12.527, 4.531], [-10.439, 12.527, 4.531], [-2.088, 8.351, 4.531], [-6.264, 8.351, 4.531], [2.088, 4.176, 4.531], [-2.088, 4.176, 4.531], [-6.257, 10.448, 5.9], [-10.444, 10.442, 5.92], [-2.082, 6.265, 5.924], [-6.259, 6.256, 5.902], [-10.453, 14.602, 5.907], [2.08, 6.275, 5.904], [-4.169, 10.451, 7.475], [-8.335, 10.44, 7.484], [-4.182, 6.27, 7.496], [-8.373, 14.613, 7.493], [-0.018, 2.083, 7.486], [0.013, 6.28, 7.51], [-4.225, 8.371, 9.055], [-8.283, 8.357, 9.061], [-8.345, 12.522, 9.073], [4.065, 4.173, 9.07], [-4.17, 4.2, 9.104], [0.056, 4.17, 9.06], [-10.522, 12.513, 10.353], [-6.188, 12.517, 10.4], [-2.012, 4.194, 10.42], [-2.157, 8.409, 10.413], [-6.248, 8.378, 10.52], [2.042, 4.166, 10.565], [-10.384, 10.456, 11.718], [-2.02, 6.315, 11.741], [-6.185, 10.494, 11.888], [-10.532, 14.491, 11.868], [-2.157, 10.448, 11.899], [-2.031, 2.169, 11.91], [-4.107, 5.704, 13.301], [-8.31, 13.965, 13.312], [-8.365, 11.071, 13.354], [-0.021, 6.949, 13.393], [-0.045, 1.673, 13.583], [-4.184, 10.716, 13.643], [-5.688, 13.226, 15.182], [-2.668, 8.52, 15.175], [0.176, 4.125, 15.338], [2.943, 4.947, 15.973], [-4.48, 6.165, 15.981], [-6.128, 8.732, 16.037], [-9.109, 14.636, 16.215], [-3.261, 3.398, 16.418], [-11.376, 12.961, 17.771], [-1.621, 6.069, 17.809], [-4.367, 11.197, 17.621], [-6.85, 13.683, 17.81], [-3.8, 8.273, 17.933], [-0.688, 2.934, 17.882], [-8.012, 10.89, 17.96], [1.879, 4.285, 18.653], [-5.292, 5.461, 18.663], [-6.303, 8.709, 19.702], [-3.25, 3.19, 19.891], [-9.004, 14.264, 19.882], [-10.226, 11.259, 19.912], [-3.58, 10.007, 20.41], [-0.698, 4.648, 20.329], [-5.692, 12.317, 20.41], [-2.933, 6.985, 20.743], [0.021, 1.69, 20.782], [-8.115, 10.757, 21.935], [-5.279, 5.332, 22.328], [1.738, 4.322, 22.365], [-10.444, 12.602, 22.344], [-7.488, 7.83, 22.432], [-0.324, 6.54, 22.452], [-8.073, 14.498, 23.126], [-4.825, 9.282, 23.108], [-1.774, 3.893, 23.251]]}}], "notes_on_the_results": {"notes": ["in cells 1, 2 and 3 the two interfaces together are rich in the semiconductor's anions, as the search could choose among a face's endings and add atoms; a real contact with fewer to draw on could have another barrier", "the search could add or remove atoms at the chemical potentials given, as if from a reservoir, and the interface energy includes what that gained; had the two crystals been their only source, with pure elements left over or the alloy's proportions shifted, the same cells would give 0.65 J/m², or less if those elements reacted in turn", "along (001) this ordered alloy is a stack of pure planes, and the search tried only three of each face's four endings, so which parent compound's layer meets the contact, and a surplus of up to a plane, may come from that limit or from only a slight preference"]}, "run_times": ["structure search with the learned potential PET-MAD, 4 runs (132 to 157 atoms): 470 to 723 s each on 16 vCPUs (AMD EPYC, Intel Xeon).", "r²SCAN relaxation in our DFT code, 2 runs (132 to 143 atoms): 244 to 310 s each on 16 vCPUs (AMD EPYC, Intel Xeon).", "r²SCAN single point in our DFT code (143 atoms): 618 s on 60 vCPUs (Intel Xeon).", "r²SCAN single point in our DFT code, 3 runs (132 to 157 atoms): 144 to 151 s each on 60 vCPUs (AMD EPYC, Intel Xeon).", "r²SCAN relaxation in our DFT code, 2 runs (155 to 157 atoms): 203 to 254 s each on 60 vCPUs (AMD EPYC)."]}